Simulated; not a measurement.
{"fragment": "Al", "formula": "Al", "covered_by": "AlF*, 12 in the cell, or 11.9 a nm²", "face": "Rh(111)", "about": "Part of a network of reactions for the thermal atomic layer deposition of Rh on itself. The slab was cut from the crystal at rev-vdW-DF2's lattice (a = 3.811 Å), and is 6.6 Å thick, with its lowest 50% of atoms held. In rev-vdW-DF2's tests of this slab with Cl, CO and an adatom, a finer k-mesh than the energies' moved an energy of adsorption by up to 0.01 eV (0.6%), a wider cell (where the site was the same) by 0.04 eV (2.1%), and more held layers by 0.06 eV (3.0%), where the percentages are of those energies' mean size. The clean slab has no moment in rev-vdW-DF2, but r²SCAN+rVV10 has a magnetic state that is 3 meV an atom lower, which isn't used.", "method": "Plane-wave PAW DFT in our DFT code. rev-vdW-DF2 made the structures and vibrations, from starts that learned potentials proposed, and r²SCAN+rVV10, optB88-vdW and RPBE are single points on those structures. optB88-vdW is close kin to rev-vdW-DF2, so their agreement shows little. RPBE has no dispersion, so it binds large fragments too weakly, to the slab and to each other. A star marks what is adsorbed. Energies are electronic, with no zero-point energy unless they say so. PET-MAD ran with D3 dispersion. The slab is Rh64, with its lowest 32 atoms held, in a cell of 1.01 nm² by 22.5 Å, with a dipole correction. Its k-mesh is 2×2 shifted for structures and 3×3 shifted for energies, which are extrapolated from a Gaussian smearing of 0.2 eV. Each energy had a search for lower electronic states. rev-vdW-DF2's also tested for a magnet, and the other methods have spin only where it found one. In a bond or a structure the slab's atoms are marked (s) and the layer's (l), and z is from the slab's highest atom under the layer alone. Atoms count as bonded within 1.22 times the sum of their covalent radii plus 0.1 Å, and hollows of different stacking aren't told apart. Wavenumbers are with the slab held still, so by the reduced mass the stretch of a bond to one of its atoms is too low, by up to about half where that atom is much the lighter. The layer is held still too, so the stretch of a heavy atom's bond to one of its light atoms can be several times too low. The layer's copies are spectators, and whatever the equation names is added to them. Every structure has that same count, which stay whole on the slab but are arranged anew, and its energy is taken against the layer alone, as its own search arranged it, which needn't be the lowest way. What is added can squeeze the spectators into the rest of a small cell, which can cost more than on a wide face at this coverage. Only a metal atom that is added, bare or in a complex, may bond to spectators, and not if one of its ligands is their like. Any other bond to one counts as another species, and so as another step. Whether such a layer would form, or last at a process's temperature, isn't tested here.", "the_layer_alone_in_rev-vdW-DF2": {"copies_by_their_bonds": {"Al to 3 Rh": 12}, "contacts_of_bonding_length_between_copies": {"Al–F": 12, "Al–Al": 16}}, "known_errors": ["Against 9 binding energies of H, O and small molecules on Ru, Rh and Ir, derived from measurements, the mean absolute error was 0.33 eV (29% of the mean size) in rev-vdW-DF2, 0.49 (43%) in r²SCAN+rVV10, 0.33 (29%) in optB88-vdW and 0.29 (25%) in RPBE. In rev-vdW-DF2, all of them were too strong. RPBE's error is mostly that of NH₃ and two alkanes, which it binds too weakly or not at all. In rev-vdW-DF2, 7 differences between them of over 0.2 eV (0.61 on average) were 25% off, and 100% had the right sign. So rev-vdW-DF2 missed our pass mark (0.2 eV and 25%, with differences under 50% off and 85% right in sign). Trends between faces are barely tested. No measured case had a halogen, a precursor or a large ligand, or was on Mo or a compound.", "That check is of clean faces. Among spectators only two values were checked, water's binding among O on Ru and CO's barrier to burning among O on Rh (with 0.44 of a layer, against the measured 0.5), and the mean absolute error was 0.18 eV (20% of the mean size) in rev-vdW-DF2, 0.33 (37%) in r²SCAN+rVV10, 0.18 (21%) in optB88-vdW and 0.27 (30%) in RPBE. These are too few for a pass.", "A lower arrangement may exist. A fragment that is no step's reactant has seldom had such a start.", "Of 161 random states and tops on covered faces, a search twice as long from another seed found one lower by over 0.1 eV for 29 (18%), by 1.12 eV at most, and only a higher one for 25. It found one for 1 of the 2 that had none.", "In 14 random cases with no spin in the narrower cells, VASP's r²SCAN+rVV10 gave the saddles' heights over their two ends within 0.008 eV of this program's on average (1.0% of their mean size), and 0.04 eV at worst."], "search": "The learned potential PET-MAD relaxed 72 starts, and then 80 changes to the lowest. Some were set aside, as a spectator broke up (26 starts); a spectator rose out of contact with the slab (2 starts). Another learned potential relaxed the lowest again. DFT relaxed 4 of the proposed structures.", "reaction": "Al(solid) → Al*", "its_energy_eV": {"covered": {"rev-vdW-DF2": 1.21, "r²SCAN+rVV10": 0.99, "optB88-vdW": 1.21, "RPBE": 1.84, "range": "0.85 eV, 65% of their mean size (0.22 eV without RPBE)", "signs": "agree"}, "clean": {"rev-vdW-DF2": -1.11, "r²SCAN+rVV10": -1.08, "optB88-vdW": -1.18, "RPBE": -0.75}}, "rise_from_the_clean_face_eV": {"rev-vdW-DF2": 2.32, "r²SCAN+rVV10": 2.06, "optB88-vdW": 2.39, "RPBE": 2.6, "range": "0.54 eV, 23% of their mean size (0.33 eV without RPBE)", "signs": "agree"}, "in_rev-vdW-DF2": {"bonded": "Al to 3 Rh; Al to a spectator's Al (×5); Al to a spectator's F", "bonded_on_the_clean_face": "Al to 3 Rh", "bonds_to_the_slab_Å": {"Al1–Rh(s)": [2.43, 2.48, 2.6]}, "bader_charge_e": "not given, as its basins were doubtful", "work_function_eV": {"the_layer_alone": 4.7, "with_it": 4.84}, "wavenumbers_cm-1": "260 320 386", "to_the_nearest_spectators_Å": ["Al1–Al(l) 2.48", "Al1–F(l) 1.87", "Al1–Al(l) 2.65", "Al1–Al(l) 2.69", "Al1–Al(l) 2.97", "Al1–Al(l) 2.97"], "structure_Å": "Al1 0.00 0.00 1.80; Rh(s) -1.48 -0.67 0.00; Rh(s) -0.14 1.65 -0.20; Rh(s) 1.23 -0.70 -0.23; Al(l) 2.48 0.13 1.72; F(l) -0.35 -1.31 3.09; Al(l) 1.22 2.35 1.81; Al(l) -1.32 -2.35 1.90; Al(l) -1.56 2.53 1.75; Al(l) -2.96 0.21 1.87"}, "run_times": ["a search for a fragment's layers with the learned potential PET-MAD (104 atoms): 2,125 s on 16 vCPUs (AMD EPYC).", "anneals by molecular dynamics, and relaxations with a learned potential, and not DFT (88 atoms): 116 s on one shared H100.", "relaxations with a learned potential, and not DFT, 2 runs (88 to 89 atoms): 1 to 2 s each on one shared H100.", "rev-vdW-DF2 relaxation of a slab in our DFT code, 9 runs (88 to 89 atoms): 41 to 192 s each on 16 vCPUs (AMD EPYC, Intel Xeon).", "rev-vdW-DF2 single point on a slab in our DFT code, with a search for lower electronic states, 3 runs (88 to 89 atoms): 41 to 564 s each on 16 vCPUs (AMD EPYC, Intel Xeon).", "a search for a fragment's poses with the learned potential PET-MAD (65 atoms): 44 s on 16 vCPUs (AMD EPYC).", "a search for a fragment's poses among spectators with the learned potential PET-MAD (89 atoms): 632 s on 16 vCPUs (Intel Xeon).", "r²SCAN+rVV10 single point on a slab in our DFT code, with a search for lower electronic states, 2 runs (88 to 89 atoms): 145 to 281 s each on 16 vCPUs (AMD EPYC, Intel Xeon).", "optB88-vdW single point on a slab in our DFT code, with a search for lower electronic states, 2 runs (88 to 89 atoms): 41 to 42 s each on 16 vCPUs (AMD EPYC).", "RPBE single point on a slab in our DFT code, with a search for lower electronic states, 2 runs (88 to 89 atoms): 33 to 59 s each on 16 vCPUs (AMD EPYC).", "rev-vdW-DF2 force constants of an adsorbate by finite differences in our DFT code (89 atoms): 103 s on 16 vCPUs (AMD EPYC)."]}